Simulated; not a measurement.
{"formula": "In2MoO6", "space_group": "P4_2/mnm", "property": "point defect", "of": {"defect": "In vacancy"}, "method": {"name": "r²SCAN supercell at one k-point, searched from several starting structures in PBEsol, corrected for its size, and set against HSE06's band edges", "program": "VASP 6.6.1, with our DFT code for the band edges and the permittivity, and pydefect 0.10.1 for the correction"}, "notes": ["Charges from +3 to −3 were calculated, in a supercell of 72 atoms whose images lie 9.6 Å apart. There, at one mean-value k-point, away from Γ, VASP relaxed 52 defect structures with PBEsol, and then, with r²SCAN, the best at each charge that the defect held. A relaxation stops, often at its first step in the second functional, once it is predicted to gain under 4 meV more in the first or 8 meV in the second, and that gain is counted. One that runs out of steps may have up to 50 meV left. The size correction (after Kumagai and Oba) uses a static permittivity of 38 to 40 by axis.", "At a charge of −1 or above, the vacancy's holes can bond the anions around it in many ways. So further starting structures brought those anions together, or moved one towards the empty site. The most promising new structures, if any, were also relaxed in r²SCAN, and count where it finds them clearly lower. A still lower one isn't ruled out.", "The remaining notes are on the crystal's structure and ground state.", "The gap in r²SCAN is typically 20 to 30% too narrow, by our tests."], "caution": "Some of these results are doubtful; see the notes after them.", "structure": {"cell": {"a": 4.815, "c": 9.549}, "sites": [["In", "4e", 0, 0, 0.3354], ["Mo", "2a", 0, 0, 0], ["O", "4f", 0.2827, 0.2827, 0], ["O", "8j", 0.3118, 0.3118, 0.3505]], "relaxed_in": "r²SCAN", "starting_structure": "a calculated one from the Alexandria database"}, "values": {"host_band_gap_eV": 2.32, "stable_charges": null, "transition_levels": [{"charges": "+2/+1", "above_valence_band_eV": null, "below_conduction_band_eV": null}, {"charges": "+1/0", "above_valence_band_eV": null, "below_conduction_band_eV": null}, {"charges": "0/-1", "above_valence_band_eV": null, "below_conduction_band_eV": null}, {"charges": "-1/-3", "above_valence_band_eV": null, "below_conduction_band_eV": null}], "formation_energy_with_fermi_level_at_valence_band_top_eV": {"+2": 1.65, "+1": null, "0": 3.83, "-1": null, "-3": 7.58}, "formation_energy_with_fermi_level_in_mid_gap_eV": null, "growth_for_these_energies": {"favours_the_defect": "most", "chemical_potentials_from_elements_at_0_K_eV": {"In": -2.98}, "in_equilibrium_with": ["the phases into which the crystal would decompose, in its place", "O₂ gas at 1000 K and 1 bar", "solid In₂O₃ from the Materials Project"]}, "opposite_growth": {"chemical_potentials_from_elements_at_0_K_eV": {"In": -1.38}, "in_equilibrium_with": ["the phases into which the crystal would decompose, in its place", "solid In₂O₃ from the Materials Project", "solid In₂Mo₃O₁₂ from the Materials Project", "solid MoO₂ from the Materials Project"], "adds_to_formation_energy_eV": 1.6}, "unpaired_electrons": {"+2": 1, "+1": 0, "0": 1, "-1": 0, "-3": 0}}, "ground_state": {"method": "r²SCAN", "program": "our DFT code", "energy_above_hull_meV_per_atom": 79, "magnetic_order": "none"}, "notes_on_the_results": {"notes": ["Aligned by the mean electrostatic potential, HSE06's valence-band top lies 0.74 eV below r²SCAN's, and its conduction-band bottom 0.24 eV above r²SCAN's, whose gap is 1.33 eV with the supercell's settings. Unless it is said below, a deep level stays put while those edges move, so its depth changes by that edge's shift.", "At a charge of −3, its 6 nearest O (at first 2.13 to 2.19 Å away) move about 0.1 Å outwards. At a charge of 0, with one unpaired electron and 87% of the atoms' spin on two O, its 6 nearest O (at first 2.13 to 2.19 Å away) move by up to 0.2 Å outwards and 0.5 Å inwards, and two O have formed a bond of 1.33 Å. At a charge of +2, with one unpaired electron and 70% of the atoms' spin on two O, one O atom nearby moves 2.3 Å, into the empty site, and then has 2 O at 1.36 Å.", "These energies put the crystal 79 meV per atom above its competing phases of other formulas, so it is taken as level with them, which narrows the chemical potentials' range or fixes them.", "The following capture's numbers are only for information, and aren't settled, since the energy of one of its two charges isn't. At a charge of +1 the defect can capture a hole from the valence-band top, which frees 1.26 eV. The atoms then move, by 3.6 amu^½ Å in mass-weighted distance, and give 0.72 eV to phonons, so the emission peaks at 0.54 eV. Of that relaxation, 0.14 eV is the correction for the cell's size, mostly for the ions' polarisation beyond it. The motion and its forces are only those within the cell. By the forces that set off that motion, the phonons' mean energy is 41 meV, and so the Huang–Rhys factor is 18. That makes the band 0.40 eV wide at half its height in the cold, and 0.50 eV at 300 K. The two states' parabolas cross 0.10 eV up, which is the classical barrier to capture without light. Any error in HSE06's gap passes into these energies. This capture is at the level (+2/+1), 1.26 eV above the valence-band top and 1.05 eV below the conduction-band bottom. That isn't among the levels above, since the state at a charge of +1 misses being stable by 0.17 eV where it comes nearest. In that state, one O atom nearby moves 2.1 Å, into the empty site, and then has 2 O at 1.46 Å.", "These further numbers aren't settled. A state at a charge of +3 isn't counted, since this method can't put a further, loosely held hole on the same footing as the trapped first one. If it is counted, then by r²SCAN's own states, at +3, +2, +1, 0, −1 and −3, without the trapped one, (+3/+2) lies 0.07 eV above the valence-band top.", "The closed shell at a charge of +1 came out unstable beside a stable open one, from whose structure it wasn't started. So a lower form or spin of it may have been missed, and its energy and levels aren't settled. The closed shell at a charge of −1 came out unstable beside a stable open one, from whose structure it wasn't started. So a lower form or spin of it may have been missed, and its energy and levels aren't settled. That charge may be the lowest in mid-gap, so the energy there isn't settled. With the Fermi level at the valence-band top, Mo on In's site and a distant vacancy of Mo together cost 3.4 eV less, so there this vacancy may turn into such a pair.", "These numbers aren't settled, and are only for information. The charges that came out stable are +2, 0 and −3. With the Fermi level at the valence-band top, the formation energy came out at 2.91 eV at a charge of +1 and 5.49 eV at −1. Counted from the valence-band top, the runs put the level (+2/0) at 1.09 eV and the level (0/−3) at 1.25 eV. In mid-gap the formation energy came out at 3.83 eV.", "With the Fermi level at the valence-band top, the formation energy is 6.80 eV at a charge of −2. By these runs that charge is never stable.", "O₂ is taken as no richer than at 1000 K and 1 bar, and all else is at 0 K. No growth is in equilibrium with so unstable a crystal. Its own atoms' chemical potentials are on average 0.08 eV higher than those that are used, and one element's may be many times that, which would shift the formation energies, but not the levels.", "Its structure at a charge of −1 isn't described here, and may differ by bonds that are broken or made. Only the nearest neighbours are listed, so longer bonds may be left out."], "on_the_method": {"known_error": "This sort of defect wasn't checked systematically, but donors' levels deeper than 0.1 eV were 0.4 eV from measured ones on average, and anion vacancies' 0.6 eV; formation energies were 0.5 eV off for Schottky and Frenkel pairs, nearly all in halides, and a like calculation of neutral oxygen vacancies was 0.8 eV off."}}, "run_times": {"this_property": ["Our DFT code, r²SCAN single point (18 atoms, 75 k-points): 8 s on 4 vCPUs (Intel Xeon 6975P-C).", "Our DFT code, HSE06 single point (18 atoms, 64 k-points): 39 s on 16 vCPUs (AMD EPYC).", "Our DFT code, r²SCAN single point with band energies (18 atoms, 108 k-points, bands at 4 k-points): 12 s on 4 vCPUs (AMD EPYC).", "Our DFT code, r²SCAN DFPT Γ-point phonons, permittivity and Born charges with their ground state (18 atoms, 100 k-points, further k-points of its own for the field's response): 76 s on 16 vCPUs (AMD EPYC).", "pydefect, finite-size charge corrections, 67 runs: 2 to 3 s each on 4 vCPUs, summing to 2.7 min.", "Its runs, timed or not, include those on the perfect crystal, and any on an element, but not those behind its hull of competing phases."]}}